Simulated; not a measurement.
{"material": "perovskite LaScO₃, as a (111) film at +2% biaxial strain", "wanted": "its permittivity, soft modes and gap, as a capacitor's dielectric", "series": ["perovskite LaScO₃, as a (hkl) film at +2% biaxial strain: the film's plane changes", "perovskite LaMO₃, as a (111) film at +2% biaxial strain: M changes", "perovskite LaScO₃, as a (111) film under biaxial strain: the strain changes", "perovskite AScO₃, as a (111) film at +2% biaxial strain: A changes"], "method": "Plane-wave PAW DFT in VASP 6.6.1 (a patched build, r10), at 0 K and without spin, in a neutral periodic cell, La₄Sc₄O₁₂. It has a cutoff of 600 eV, mostly the GW potentials, a correction for Pulay stress, and 16 k-points, moved a quarter of a step off Γ. The learned potential PET-MAD searched for distortions from 33 shaken starts, and PBEsol relaxed its lowest minimum. Each functional relaxed the atoms and the lattice itself, and went on downhill wherever a vibration at Γ was unstable, alone or with a strain, whose stiffness was taken from the learned potential. So only distortions with this cell's period were tried. The film is a bulk cell with no surfaces, which can stretch and shear out of its plane. Its strain is counted from the stress-free cell's lattice in the same functional, made cubic at its own volume, and is positive in tension. Force constants are by central differences: along all 57 directions in PBEsol, and along the soft and polar ones (9 in r²SCAN+rVV10 and 9 in the LDA) in the others, with PBEsol's between the rest. Optical permittivities and Born charges are by perturbation theory, which VASP doesn't have for meta-GGAs. So each permittivity that is labelled r²SCAN+rVV10 has that functional's structure and forces, but PBEsol's optical part and Born charges on that structure. For fields of 1 MV/cm, the atoms are relaxed at fixed strain under the field's forces on their zero-field Born charges, with the symmetry that the field leaves. Gaps are on a finer mesh through Γ. A hybrid's is for the r²SCAN+rVV10 structure, as PBEsol's gap there plus the hybrid's change from it on a coarse mesh. The dielectric-dependent hybrid is PBE0 with its share of exact exchange set to 1 over PBEsol's mean optical permittivity there.", "definitions": "Permittivities are relative and at fixed strain, for one domain with classical ions at 0 K, and have no part from moving walls, hopping defects or carriers. a, b and c are the conventional axes of the ideal perovskite structure, as this cell deforms them. Where it shears them, values along a, b and c are along the three perpendicular directions that lie nearest to them. A mean is a third of the trace. A numerical range is for every force constant being 0.1 eV/Å² stiffer or softer, and a permittivity is given as over a value where a direction that carries a dipole is too flat to resolve. The permittivity between two fields is the change in electric displacement over the change in field, each applied to the relaxed cell. An axis's soft mode is the lowest transverse vibration that gives at least a tenth of the ions' permittivity along it, or else the one that gives most. Where several give about a tenth, a slight change in the forces can change which that is. Even with no strain, a film's plane can split equal vibrations, and so their share. A negative frequency is an imaginary one. A polar distortion is one that allows a polarisation which the ions on their ideal sites wouldn't, and may be only a dopant's off-centring. Shifts are from the nearest ideal sites, less the anions' mean shift. Their polarisation has no part from the electrons, and includes that of the atoms that move around a dopant or vacancy, which isn't ferroelectricity. Space groups hold within 0.012 Å, and coordinations are Hoppe's effective ones. A cell's framework is the bonds of the cations on Sc's sites, up to 1.3 times each one's mean length. The cell counts as its phase while it keeps most of the ideal framework's bonds, gains few others, and keeps roughly its shape, so it may be tilted, distorted, or rebuilt around a dopant.", "known_errors": ["Against measurements, where the first method is judged by marks that were set beforehand. In these checks alone, a cell with any polar distortion counts as having a 1/ε of 0, since none of the measured crystals is ferroelectric.", "1/ε of zirconates, hafnates, scandates and like perovskites at room temperature, in r²SCAN+rVV10, PBEsol and the LDA: 22 values are off by a mean 10%, 13% and 11%, or with signs −2.5%, −8% and −2.3% (mark 20%). That passes.", "1/ε between undoped oxides or their axes, in r²SCAN+rVV10, PBEsol and the LDA: 20 changes are off by 23%, 24% and 26% of their mean size (mark 50%); the sign is right in 20, 20 and 20 of 20 (mark 80%). That passes. Scored again afterwards, with each polar cell's own permittivity: 20 changes are off by 24%, 26% and 26% of their mean size; the sign is right in 20, 19 and 20 of 20.", "Anatase's soft mode under strain, with no measurement on strained rutile, in r²SCAN+rVV10, PBEsol and the LDA: 3 changes are off by 113%, 121% and 62% of their mean size (mark 50%); the sign is right in 3, 3 and 3 of 3 (mark 100%). That misses.", "The permittivity in a field has no check against measurements for such oxides.", "Undoped oxides' soft modes at room temperature, in r²SCAN+rVV10, PBEsol and the LDA: 11 values are off by a mean 17%, 27% and 15%, or with signs −14%, −27% and −9% (mark 15%). That misses.", "Lattice constants from rutile to RuO₂, IrO₂ and SnO₂, in r²SCAN+rVV10, PBEsol and the LDA: 6 changes are off by 10%, 17% and 16% of their mean size (mark 20%); the sign is right in 6, 6 and 6 of 6 (mark 100%). That passes.", "Undoped oxides' lattice constants at room temperature, in r²SCAN+rVV10, PBEsol and the LDA: 12 values are off by a mean 0.2%, 0.3% and 1.2%, or with signs −0.2%, −0.3% and −1.2% (mark 0.5%). That passes.", "Undoped oxides' optical permittivity, which for the first method is PBEsol's on its structure, in r²SCAN+rVV10, PBEsol and the LDA: 7 values are off by a mean 15%, 16% and 15%, or with signs 15%, 16% and 15% (mark 10%). That misses.", "Undoped oxides' gaps, mostly optical ones, in HSE06, the dielectric-dependent hybrid, r²SCAN+rVV10, PBEsol and the LDA: 18 values are off by a mean 8%, 6%, 29%, 42% and 40%, or with signs −2.6%, 3.0%, −29%, −42% and −40% (mark 10%); 11 changes are off by 38%, 20%, 38%, 48% and 43% of their mean size (mark 50%); the sign is right in 10, 11, 10, 9 and 10 of 11 (mark 80%). That passes.", "A ferroelectric cell's permittivity is that of one frozen domain. So a dopant or strain that makes it more polar can lower it here, and yet raise it at room temperature, by bringing the Curie point nearer. No such permittivity has a check against measurements.", "A finer k-mesh moved a soft mode's force constant by up to 0.1 eV/Å² in rutile, anatase and SrTiO₃, which is about 3% of a permittivity of 100, and 30% of one of 1,000. Equivalent axes can differ by as much. Four cases were repeated whole on finer meshes, which moved their gaps by under 1%.", "In the first 63 repeats in Quantum ESPRESSO, with other potentials, PBEsol's 1/ε differed by a median 3%. Soft crystals differed more: KTaO₃'s permittivity was about 330 here and 2,500 there, and BaO's 109 and 75.", "The learned potential slightly favours polar forms. Of the first 135 cells that were searched again from another seed, two ended lower, by 1 and 4 meV per formula unit. "], "static_permittivity_normal_to_the_film": {"r²SCAN+rVV10": 30.9, "PBEsol": 33.4, "LDA": 31.2}, "static_permittivity_along_a_b_c": {"r²SCAN+rVV10": [31.4, 31.4, 33.2], "PBEsol": [32.9, 32.9, 36.1], "LDA": [30.9, 30.9, 33.9]}, "mean_static_permittivity": {"r²SCAN+rVV10": 32.0, "PBEsol": 34.0, "LDA": 31.9}, "principal_static_permittivities": {"r²SCAN+rVV10": [30.2, 30.9, 34.9], "PBEsol": [31.1, 33.4, 37.5], "LDA": [29.3, 31.2, 35.3]}, "optical_permittivity_along_a_b_c": {"PBEsol on the r²SCAN+rVV10 structure": [5.12, 5.12, 4.97], "PBEsol": [5.12, 5.12, 4.95], "LDA": [5.14, 5.14, 4.98]}, "normal to the film": {"static_permittivity's_numerical_range": {"r²SCAN+rVV10": [30.3, 31.6], "PBEsol": [32.7, 34.2], "LDA": [30.6, 31.8]}, "permittivity_between_fields_of_±1_MV_per_cm": {"r²SCAN+rVV10": 30.9, "PBEsol": 33.3, "LDA": 31.2}, "polarisation_gained_in_each_field_uC_per_cm2": {"r²SCAN+rVV10": [2.64, 2.64], "PBEsol": [2.86, 2.86], "LDA": [2.67, 2.67]}, "energy_stored_in_each_field_J_per_cm3": {"r²SCAN+rVV10": [1.32, 1.32], "PBEsol": [1.43, 1.43], "LDA": [1.33, 1.33]}}, "soft_mode_along_a_b_c_per_cm": {"r²SCAN+rVV10": [157, 157, 133], "PBEsol": [152, 152, 128], "LDA": [158, 158, 133]}, "its_share_of_the_ions'_permittivity": {"r²SCAN+rVV10": [0.25, 0.25, 0.54], "PBEsol": [0.27, 0.27, 0.56], "LDA": [0.25, 0.25, 0.55]}, "the_cell's_lowest_and_highest_optical_vibration_per_cm": {"PBEsol": [88, 640]}, "gap_eV": {"r²SCAN+rVV10": 4.49, "PBEsol": 3.92, "LDA": 3.88, "HSE06": 5.86, "dielectric-dependent hybrid": 6.05}, "dielectric-dependent_hybrid's_share_of_exact_exchange": 0.197, "space_group": {"r²SCAN+rVV10": "P2_1/c", "PBEsol": "P2_1/c", "LDA": "P2_1/c"}, "a_b_c_A": {"r²SCAN+rVV10": [4.062, 4.062, 4.09], "PBEsol": [4.045, 4.045, 4.076], "LDA": [4.013, 4.013, 4.037]}, "angles_deg": {"r²SCAN+rVV10": [91.3, 91.3, 91.7], "PBEsol": [91.3, 91.3, 91.8], "LDA": [91.4, 91.4, 91.7]}, "volume_per_formula_unit_A3": {"r²SCAN+rVV10": 67.41, "PBEsol": 66.64, "LDA": 64.95}, "mean_polar_shift_of_Sc_along_a_b_c_A": {"r²SCAN+rVV10": [0.0, 0.0, 0.0], "PBEsol": [0.0, 0.0, 0.0], "LDA": [0.0, 0.0, 0.0]}, "mean_angle_at_the_anions_that_join_octahedra_deg": {"r²SCAN+rVV10": 148.4, "PBEsol": 147.7, "LDA": 148.1}, "as_a_film": {"normal_along_a_b_c": [0.58, 0.58, 0.57], "mean_stress_in_the_plane_GPa": {"r²SCAN+rVV10": 4.9, "PBEsol": 4.6, "LDA": 4.9}, "energy_over_the_stress-free_cell_meV_per_formula_unit": {"r²SCAN+rVV10": 38.2, "PBEsol": 35.8, "LDA": 38.2}}, "what_explains_them_in_r²SCAN+rVV10": {"by_element": {"La": {"mean_bond_A": 2.528, "shortest_bond_A": 2.389, "coordination": 6.6, "largest_shift_A": 0.27, "mean_PBEsol_born_charge_along_a_b_c_e": [4.32, 4.32, 3.94]}, "Sc": {"mean_bond_A": 2.115, "shortest_bond_A": 2.095, "coordination": 6.0, "largest_shift_A": 0.0, "mean_PBEsol_born_charge_along_a_b_c_e": [4.06, 4.06, 4.02]}, "O": {"largest_shift_A": 0.59, "mean_PBEsol_born_charge_along_a_b_c_e": [-2.79, -2.79, -2.65]}}, "framework's_bonds": {"ideal": 24, "lost": 0, "new": 0}, "valence_edge": {"over_the_mean_potential_at_the_oxygen_cores_eV": 121.51, "elements'_shares": {"O": 0.95}}, "conduction_edge": {"over_the_mean_potential_at_the_oxygen_cores_eV": 126.0, "elements'_shares": {"Sc": 0.58, "La": 0.38}}}, "changes": {"from": "perovskite LaScO₃, as a (111) film at 0% biaxial strain", "1000 over the static permittivity normal to the film": {"r²SCAN+rVV10": -1.4, "PBEsol": -2.0, "LDA": -1.9, "methods_agree_on_the_sign": "yes"}, "1000 over the mean static permittivity": {"r²SCAN+rVV10": -1.6, "PBEsol": -1.4, "LDA": -1.7, "methods_agree_on_the_sign": "yes"}, "the permittivity between fields of ±1 MV/cm normal to the film": {"r²SCAN+rVV10": 1.3, "PBEsol": 1.9, "LDA": 1.7, "methods_agree_on_the_sign": "yes"}, "the gap, in eV": {"r²SCAN+rVV10": 0.03, "PBEsol": 0.04, "LDA": 0.03, "HSE06": 0.04, "dielectric-dependent hybrid": 0.03, "methods_agree_on_the_sign": "yes"}}, "r²SCAN+rVV10_structure": {"cell_A": [[4.0, 4.0, -0.066], [4.122, -4.122, 0.0], [0.122, 0.122, -8.179]], "fractional_positions": {"La": "0.9877 0.9548 0.4979; 0.0123 0.0452 0.0021; 0.5123 0.4548 0.5021; 0.4877 0.5452 0.9979", "Sc": "0.0000 0.5000 0.7500; 0.0000 0.5000 0.2500; 0.5000 0.0000 0.7500; 0.5000 0.0000 0.2500", "O": "0.0980 0.5330 0.4988; 0.9020 0.4670 0.0012; 0.2960 0.2968 0.8020; 0.4020 0.0330 0.5012; 0.2963 0.2946 0.1964; 0.5980 0.9670 0.9988; 0.2037 0.7946 0.8036; 0.2040 0.7968 0.1980; 0.7963 0.2054 0.6964; 0.7040 0.7032 0.6980; 0.7960 0.2032 0.3020; 0.7037 0.7054 0.3036"}}, "run_times": ["a search with the learned potential PET-MAD, 2 runs (20 atoms): 63 to 70 s each on 16 vCPUs (AMD EPYC, Intel Xeon).", "PBEsol relaxation in VASP, 4 runs (20 atoms): 149 to 726 s each on 16 vCPUs (AMD EPYC, Intel Xeon).", "PBEsol forces on displaced atoms in VASP, 5 runs (20 atoms): 763 to 1,178 s each on 16 vCPUs (AMD EPYC, Intel Xeon).", "r²SCAN+rVV10 relaxation in VASP, 2 runs (20 atoms): 643 to 935 s each on 16 vCPUs (AMD EPYC, Intel Xeon).", "PBEsol permittivity and Born charges by perturbation theory in VASP, 3 runs (20 atoms): 743 to 2,696 s each on 16 vCPUs (AMD EPYC, Intel Xeon).", "r²SCAN+rVV10 forces on displaced atoms in VASP, 5 runs (20 atoms): 642 to 1,093 s each on 16 vCPUs (AMD EPYC, Intel Xeon).", "r²SCAN+rVV10 relaxation under constant forces in VASP (20 atoms): 1,026 s on 16 vCPUs (AMD EPYC).", "r²SCAN+rVV10 levels on a fine mesh in VASP (20 atoms): 695 s on 16 vCPUs (AMD EPYC).", "PBEsol relaxation under constant forces in VASP (20 atoms): 360 s on 16 vCPUs (AMD EPYC).", "PBEsol levels on a fine mesh in VASP, 3 runs (20 atoms): 169 to 274 s each on 16 vCPUs (AMD EPYC).", "LDA relaxation in VASP, 2 runs (20 atoms): 185 to 294 s each on 16 vCPUs (AMD EPYC, Intel Xeon).", "LDA forces on displaced atoms in VASP, 2 runs (20 atoms): 513 to 912 s each on 16 vCPUs (AMD EPYC).", "LDA permittivity and Born charges by perturbation theory in VASP (20 atoms): 956 s on 16 vCPUs (AMD EPYC).", "LDA relaxation under constant forces in VASP (20 atoms): 216 s on 16 vCPUs (AMD EPYC).", "LDA levels on a fine mesh in VASP (20 atoms): 313 s on 16 vCPUs (AMD EPYC).", "HSE06 single point in VASP, 2 runs (20 atoms): 379 to 439 s each on 32 vCPUs (AMD EPYC).", "dielectric-dependent hybrid single point in VASP (20 atoms): 381 s on 32 vCPUs (AMD EPYC)."]}